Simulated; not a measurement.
{"material": "amorphous Sb₂₂Te₆₅Se₁₃", "nominal_atomic_percent": {"Sb": 22.0, "Se": 13.0, "Te": 65.0}, "how_its_cells_were_made": "A learned potential (a NEP) cooled 6 melts of about 100 atoms (starting temperature 1200 K) at 0.7 to 2.1 K/ps, under 0.3 GPa, and another, PET-MAD, annealed them. VASP, in r²SCAN+rVV10 without spin, then relaxed each glass's atoms and volume at 0 K. The melts were cooled under a load, which was chosen to bring six trial glasses near their measured densities. So fast a quench leaves more disorder than a real glass has, and the composition may really crystallise or unmix.", "cells": 6, "density": {"method": "The volume that VASP's r²SCAN+rVV10 gave after the learned potential's quench.", "known_error": "It was about 4% under the measured density in 32 chalcogenide glasses and films.", "g_per_cm3": 5.75}, "thermal_conductivity": {"method": "Calculated by the harmonic theory of Allen and Feldman, in r²SCAN+rVV10 without spin, by our plane-wave PAW DFT code. That relaxed each cell's atoms again at its volume, to 0.003 eV/Å, and found its force constants by perturbation theory, at 300 eV and Γ. They were interpolated to 4×4×4 wavevectors, with the long-ranged forces of the Born charges. Those forces are left out in cells 1, 2, 3, 4 and 6, where the filled and empty levels at that k-point, which may be a defect's, lie within 0.5 eV, and the levels there are smeared by 0.05 eV. A mode's diffusivity sums its couplings to the others by the heat flux, and we gave that sum's delta function a Gaussian's standard deviation of 0.26 to 0.27 meV, which is four spacings of the lower half of the modes. The modes have Bose–Einstein statistics, and the structure is frozen at every temperature. Anharmonicity, the long free paths of sound waves, any electrons' heat and a film's interfaces are left out.", "known_error": "It usually reads low, and it failed its check on changes. For about 35 chalcogenide glasses and films at room temperature, it gave a median of about 0.75 of the measured value, and 0.6 to 1.15 for eight in ten. Most bulk selenides read about 0.7, as did Ge₂Sb₂Te₅, the best-measured film, while one laboratory's films and two Te-rich glasses mostly read high. It followed the changes among bulk Ge–Ga–Se glasses, but among like tellurides it did worse than assuming none. Other temperatures are unchecked, and many such glasses soften or crystallise below 600 K.", "numerical_tests": "In tests on about ten chalcogenide cells, another k-point moved the value at 300 K by up to 4%, and the recommended 500 eV by about 1% at most. Leaving out the Born charges' forces lowered it by 2 to 6%. VASP's force constants, with our own sum, gave 7% more in one cell. Twice the atoms moved GeSe₂'s by −1 ± 3%.", "cautions": ["Some of these results are doubtful; see the notes after them."], "at_300_k_w_per_m_k": 0.157, "its_standard_error_over_the_cells": 0.005, "by_cell_at_300_k_w_per_m_k": {"1": 0.146, "2": 0.166, "3": 0.169, "4": 0.168, "5": 0.149, "6": 0.147}, "thermal_diffusivity_at_300_k_mm2_per_s": 0.135, "by_temperature_w_per_m_k": {"100 K": 0.148, "150 K": 0.154, "200 K": 0.156, "250 K": 0.157, "300 K": 0.157, "400 K": 0.158, "500 K": 0.158, "600 K": 0.158}, "notes_on_the_results": {"cautions": ["In cells 1, 2, 5 and 6, some interpolated modes away from Γ are imaginary, and are left out."]}}, "minimum_thermal_conductivity": {"method": "Cahill and Pohl's formula, for comparison, with the speeds of sound from Voigt's averages of VASP's r²SCAN+rVV10 elastic constants. For those a learned potential proposed how the ions follow a strain.", "known_error": "It reads high. For about 35 chalcogenides, the value at 300 K was a median 1.3 times the measured one, and 1.1 to 2.1 for eight in ten. Such cells' Young's moduli average about 14% under the measured ones, so the speeds are probably a little low.", "longitudinal_and_transverse_speeds_km_per_s": [2.21, 1.14], "at_300_k_w_per_m_k": 0.23, "at_high_temperature_w_per_m_k": 0.23}, "thermodynamics": {"method": "Our harmonic sums over the same r²SCAN+rVV10 modes of our DFT code, at constant volume.", "known_error": "They weren't checked against measurements. They leave out anharmonicity, expansion, the glass transition and the configurational entropy.", "heat_capacity_j_per_g_k": {"100 K": 0.175, "150 K": 0.191, "200 K": 0.198, "250 K": 0.201, "300 K": 0.203, "400 K": 0.205, "500 K": 0.206, "600 K": 0.207}, "vibrational_entropy_at_300_k_j_per_k_and_mole_of_atoms": 50.4, "zero_point_energy_mev_per_atom": 17.1}, "vibrations": {"method": "Our sums over the same harmonic r²SCAN+rVV10 modes and Allen–Feldman diffusivities of our DFT code, with the cells pooled. A participation ratio is 1 where all atoms share a mode's energy equally.", "known_error": "They weren't checked against measurements. In four cells of various glasses, VASP's wavenumbers agreed within about 5 cm⁻¹ (root mean square). So small a cell describes the lowest band poorly, and overstates a localised mode's participation ratio.", "columns": ["per cent of the modes", "their mean diffusivity in mm²/s", "per cent of the conductivity at 300 K", "their mean participation ratio at Γ", "per cent of the infrared intensity at Γ, by the Born charges of cell 5"], "by_wavenumber_per_cm": {"0 to 20": [3.9, 0.508, 15.0, 0.45, 0.8], "20 to 40": [13.5, 0.269, 27.5, 0.5, 6.8], "40 to 60": [16.9, 0.184, 23.5, 0.49, 10.5], "60 to 80": [15.7, 0.133, 15.6, 0.43, 10.9], "80 to 100": [10.7, 0.089, 7.1, 0.32, 14.7], "100 to 120": [7.6, 0.058, 3.3, 0.21, 12.4], "120 to 140": [8.4, 0.055, 3.4, 0.2, 15.7], "140 to 160": [9.8, 0.039, 2.8, 0.21, 13.2], "160 to 180": [8.2, 0.026, 1.5, 0.14, 7.8], "180 to 200": [3.0, 0.007, 0.1, 0.06, 4.6], "200 to 220": [2.3, 0.004, 0.1, 0.04, 2.5], "220 to 240": [0.1, 0.0, 0.0, 0.02, 0.0]}}, "notes_on_the_results": {"remarks": ["1 of the 6 melts showed Bragg peaks at first, and ended amorphous only when cooled again, faster."]}, "run_times": ["r²SCAN+rVV10 relaxation, perturbation theory and Allen–Feldman sums in our DFT code, 5 runs (100 atoms): 3,317 to 3,819 s each on 16 vCPUs (AMD EPYC).", "r²SCAN+rVV10 relaxation, perturbation theory with a field and Allen–Feldman sums in our DFT code (100 atoms): 3,711 s on 16 vCPUs (AMD EPYC)."]}